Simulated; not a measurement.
{"formula": "Ba2As6O11", "space_group": "P1", "property": "elastic stiffness", "method": {"name": "r²SCAN, from the stresses under strains of about 1% with the atoms relaxed, at 0 K", "program": "dft", "known_error": "In our tests of r²SCAN on semiconductors and insulators without moments, the bulk modulus was typically 6% from the measured one (167 crystals), and the shear modulus 4%, mostly too high (57)."}, "notes": ["The constants are the independent ones, in Voigt's notation, with x along a and y in the plane of a and b.", "The first three moduli are a polycrystal's, as Hill's means of Reuss's and Voigt's bounds, and they give the sound speeds and the Debye temperature. The hydrostatic bulk modulus is a single crystal's, in the limit of zero pressure. The minimum conductivity is Cahill's estimate of what vibrations alone would carry in the same solid fully disordered, at high temperature, and isn't the crystal's.", "An elastically stable crystal can still have unstable vibrations.", "The remaining notes are on the crystal's structure and ground state.", "The gap in r²SCAN is typically 20 to 30% too narrow, by our tests."], "caution": "Some of these results are doubtful; see the notes after them.", "values": {"bulk_modulus_GPa": 31.5, "shear_modulus_GPa": 18.1, "young_modulus_GPa": 45.5, "poisson_ratio": 0.26, "elastically_stable": true, "elastic_constants_GPa": {"C11": 104, "C12": 29.2, "C13": 23.8, "C22": 52.8, "C23": 13.7, "C33": 41.0, "C44": 11.1, "C55": 19.4, "C66": 26.0, "C14": -1.1, "C15": -4.7, "C16": -0.2, "C24": -5.7, "C25": -5.6, "C26": 11.2, "C34": -1.7, "C35": -2.9, "C36": 5.3, "C45": 1.1, "C46": -1.3, "C56": -5.3}, "density_g_per_cm3": 4.65, "hydrostatic_bulk_modulus_GPa": 26.2, "bulk_modulus_bounds_GPa": [26.2, 36.8], "shear_modulus_bounds_GPa": [16.1, 20.0], "universal_anisotropy_index": 1.6, "bulk_over_shear_modulus": 1.74, "young_moduli_along_x_y_z_GPa": [77.8, 37.0, 33.9], "linear_compressibilities_along_x_y_z_per_TPa": [0.42, 17.2, 20.5], "longitudinal_sound_speed_km_per_s": 3.46, "transverse_sound_speed_km_per_s": 1.97, "mean_sound_speed_km_per_s": 2.19, "debye_temperature_K": 254, "minimum_lattice_thermal_conductivity_W_per_m_K": 0.62}, "structure": {"cell": {"a": 5.278, "b": 7.129, "c": 9.105, "alpha": 71.04, "beta": 86.42, "gamma": 82.83}, "sites": [["Ba", "1a", 0, 0, 0], ["Ba", "1a", 0.4692, 0.6168, 0.8624], ["As", "1a", 0.0404, 0.897, 0.5439], ["As", "1a", 0.4887, 0.7026, 0.3467], ["As", "1a", 0.499, 0.1804, 0.2658], ["As", "1a", 0.507, 0.166, 0.7059], ["As", "1a", 0.969, 0.4379, 0.1805], ["As", "1a", 0.9818, 0.4286, 0.6164], ["O", "1a", 0.1142, 0.9579, 0.7], ["O", "1a", 0.2365, 0.71, 0.2395], ["O", "1a", 0.2379, 0.2655, 0.1332], ["O", "1a", 0.2361, 0.3325, 0.7545], ["O", "1a", 0.3532, 0.7672, 0.5164], ["O", "1a", 0.5249, 0.9853, 0.881], ["O", "1a", 0.597, 0.9484, 0.2354], ["O", "1a", 0.7231, 0.3052, 0.1222], ["O", "1a", 0.7378, 0.3207, 0.753], ["O", "1a", 0.9052, 0.6612, 0.6535], ["O", "1a", 0.964, 0.62, 0.0066]], "relaxed_in": "r²SCAN", "starting_structure": "a calculated one from the Alexandria database"}, "ground_state": {"method": "r²SCAN", "program": "dft", "energy_above_hull_meV_per_atom": 0, "magnetic_order": "none"}, "notes_on_the_results": {"notes": ["The crystal is so anisotropic that its polycrystal's bulk modulus, and what follows from that, is only a rough guide."]}, "run_times": {"this_property": ["r²SCAN relaxation in a fixed cell for the elastic constants, 13 runs (19 atoms, 60 k-points): from 39 s (5 steps) to 73 s (8 steps) on 16 vCPUs (AMD EPYC), summing to 13 min."]}}